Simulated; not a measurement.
{"formula": "Pt8ZnAl2", "space_group": "C2/m", "property": "electric field gradients and quadrupole couplings", "method": {"name": "r²SCAN", "program": "dft", "known_error": "These runs use's own PAW data, which differ from the ground state's."}, "notes": ["The gradients are for atoms at rest. Vzz is the tensor's principal value of largest size. A coupling is the size of eQVzz/h, for the isotope's tabulated quadrupole moment Q (Stone, IAEA, INDC(NDS)-0833, 2021). A site's number counts its element's sites in the structure's order.", "Spin–orbit coupling is left out, which can move the gradients at and beside Pt. In our tests it moved some heavy elements' by next to nothing, and Bi's in Bi₂Se₃ by over half."], "caution": "Some of these results are doubtful; see the notes after them.", "structure": {"cell": {"a": 13.734, "b": 3.999, "c": 6.225, "beta": 107.13}, "sites": [["Pt", "4i", 0.1007, 0, 0.4684], ["Pt", "4i", 0.1762, 0, 0.934], ["Pt", "4i", 0.3492, 0, 0.7811], ["Pt", "4i", 0.4551, 0, 0.2719], ["Zn", "2a", 0, 0, 0], ["Al", "4i", 0.2779, 0, 0.3462]], "relaxed_in": "r²SCAN", "starting_structure": "a calculated one from the Alexandria database"}, "values": {"sites": {"Pt1": {"Vzz_1e21_V_per_m2": 8.82, "asymmetry": 0.41, "Vzz_axis": "at 50° to its shortest bond (to Al)"}, "Pt2": {"Vzz_1e21_V_per_m2": 5.28, "asymmetry": 0.03, "Vzz_axis": "at 36° to its shortest bond (to Al)"}, "Pt3": {"Vzz_1e21_V_per_m2": 12.8, "asymmetry": 0.68, "Vzz_axis": "at 45° to its shortest bond (to Al)"}, "Pt4": {"Vzz_1e21_V_per_m2": 7.64, "asymmetry": 0.29, "Vzz_axis": "at 54° to its shortest bond (to Al)"}, "Zn": {"Vzz_1e21_V_per_m2": -4.66, "asymmetry": 0.02, "isotope": "67Zn", "quadrupole_coupling_size_MHz": 13.8, "highest_NQR_line_MHz": 4.13}, "Al": {"Vzz_1e21_V_per_m2": -1.57, "asymmetry": 0.17, "isotope": "27Al", "quadrupole_coupling_size_MHz": 5.56, "highest_NQR_line_MHz": 1.66}}}, "ground_state": {"method": "r²SCAN", "program": "dft", "energy_above_hull_meV_per_atom": 80, "magnetic_order": "none"}, "notes_on_the_results": {"notes": ["By Löwdin's projections in the DFT code, Pt1's d orbitals hold 9.07 electrons, and dxy + dx²−y² − (dxz + dyz)/2 − dz² is −0.04, with z along the axis of Vzz; Pt3's d orbitals hold 9.08 electrons, and dxy + dx²−y² − (dxz + dyz)/2 − dz² is −0.07, with z along the axis of Vzz; Pt4's d orbitals hold 9.09 electrons, and dxy + dx²−y² − (dxz + dyz)/2 − dz² is −0.01, with z along the axis of Vzz. These counts move charge from anions to cations, so they compare only between sites with like neighbours, and to about 0.03 electron. A positive imbalance makes Vzz more positive, but uneven p orbitals, which aren't counted, often outweigh it.", "The gradient at Pt1, Pt2, Pt3 and Pt4 is what is left of large parts that cancel.", "At Zn and Al, a coarser mesh of k-points may change the gradient by up to a quarter, or by 0.04 × 10²¹ V/m² where it is small.", "We haven't compared a gradient at Pt1, Pt2, Pt3 and Pt4 with measurement, so the known error doesn't cover it."]}, "run_times": {"this_property": ["r²SCAN single point with electric field gradients (11 atoms, 1,250 k-points): 27 s on 16 vCPUs (Intel Xeon).", "r²SCAN single point with electric field gradients on a coarser k-mesh as a check (11 atoms, 600 k-points): 46 s on 4 vCPUs (Intel Xeon).", "r²SCAN single point (11 atoms, 576 k-points): 31 s on 16 vCPUs (Intel Xeon).", "Together these used 19 vCPU-minutes."]}}